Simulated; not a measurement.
{"formula": "KHgI3·H2O", "space_group": "Pna2_1", "property": "refractive index and optical absorption", "method": {"name": "r²SCAN+rVV10 by independent particles, moved to HSE06's gap, without excitons, local fields, phonons or spin–orbit coupling", "program": "dft", "known_error": "In our tests on 54 crystals with direct gaps over 1.2 eV, it missed the refractive index measured below the gap by 3% on average, while Abbe numbers were about a quarter too high, and absorption near the edge was often only half the measured."}, "notes": ["If p, d or f levels of Hg and I form a band edge, spin–orbit coupling mixes them, which can shrink the spread between polarisations.", "The onsets share the error of HSE06's gap. In our tests on 150 semiconductors to which it gave 1 to 4 eV, HSE06 missed the measured gap by 0.3 eV on average, and was up to about 1 eV too narrow in ionic ones.", "The remaining notes are on the crystal's structure and ground state.", "The gap in r²SCAN+rVV10 is typically 20 to 30% too narrow, by our tests.", "With spin–orbit coupling a gap in r²SCAN+rVV10 is usually too narrow, so it needn't be nearer the real one than the gap without."], "caution": "Some of these results are doubtful; see the notes after them.", "structure": {"cell": {"a": 8.589, "b": 9.114, "c": 11.512}, "sites": [["K", "4a", 0.0432, 0.1683, 0], ["Hg", "4a", 0.2409, 0.693, 0.1508], ["O", "4a", 0.1488, 0.5906, 0.5142], ["H", "4a", 0.1334, 0.5498, 0.5913], ["H", "4a", 0.1179, 0.5118, 0.4625], ["I", "4a", 0.0044, 0.7763, 0.9886], ["I", "4a", 0.2284, 0.4256, 0.8044], ["I", "4a", 0.2389, 0.4031, 0.2121]], "relaxed_in": "r²SCAN+rVV10", "starting_structure": "a calculated one from the Materials Project"}, "values": {"refractive_index_at_long_wavelengths": 2.04, "electronic_permittivity": 4.16, "refractive_index_at_589_nm": 2.17, "refractive_index_at_589_nm_by_polarisation": {"along a": 2.1, "along b": 2.24, "along c": 2.17}, "birefringence_at_long_wavelengths": 0.124, "birefringence_at_589_nm": 0.139, "abbe_number": null, "onset_of_direct_absorption_at_1_per_μm_eV": 2.7, "onset_above_band_gap_eV": 0.07, "onset_of_direct_absorption_at_10_per_μm_eV": 3.34, "direct_absorption_at_589_nm_per_μm": 0, "efficiency_of_an_ideal_solar_cell_0.5_μm_thick_by_direct_absorption_percent": 8.8}, "ground_state": {"method": "r²SCAN+rVV10", "program": "dft", "energy_above_hull_meV_per_atom": 0, "magnetic_order": "none"}, "notes_on_the_results": {"notes": ["Every transition is moved up by 0.58 eV, which makes the least direct gap 2.63 eV, as in HSE06. That is also its band gap.", "The transition across r²SCAN+rVV10's least direct gap, at Γ, is allowed: its Kane energy 2|p|²/m is 1.82 eV, as a mean over polarisations (0.00 along a, 0.00 along b and 5.5 along c). Another strong transition lies only 0.11 eV higher, and isn't counted.", "Some polarisation reaches 1 per μm at 2.64 eV, and at 2.97 eV all of them do, a spread of 0.34 eV. By axis, it is first reached at 2.74 eV along a, 2.97 eV along b and 2.64 eV along c.", "Up to 10 eV, the mean ε₂, smoothed by 0.1 eV, has peaks of 4.2 at 3.9 eV and 5.5 at 7.4 eV.", "The mean index rises by 0.1525 from 656 to 486 nm, for an Abbe number of 7.7, which doesn't count, since the crystal absorbs at or near those wavelengths.", "Sunlight (AM1.5G) offers 4.7 mA/cm² above the band gap of 2.63 eV, of which a film 500 nm thick on a mirror, with no reflection at its front, absorbs 4.1. With only the radiative loss of a perfect absorber with that gap, a film's efficiency would be 8.8%.", "Spin–orbit coupling, which is left out, narrows the least direct gap by 0.29 eV, and may move the onsets by as much.", "The remaining notes are on the crystal's structure and ground state.", "The ground state's band edges weren't searched for again with spin–orbit coupling, so its gap with that may be too wide."]}, "run_times": {"this_property": ["HSE06 single point with band energies (32 atoms, 12 k-points, bands at 6 k-points): 42 s on 32 vCPUs (AMD EPYC).", "r²SCAN+rVV10 single point with independent-particle optics (32 atoms, 24 k-points, 335 bands, k·p interpolation between the k-points): 91 s on 16 vCPUs (AMD EPYC).", "r²SCAN+rVV10 single point with independent-particle optics (32 atoms, 24 k-points, 1 k-point for the optics, 58 empty bands): 57 s on 16 vCPUs (AMD EPYC).", "Together these used 62 vCPU-minutes."]}}